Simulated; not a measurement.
{"formula": "LiY3Rh2", "space_group": "P-3m1", "property": "electric field gradients and quadrupole couplings", "method": {"name": "r²SCAN", "program": "dft", "known_error": "In our tests on 74 crystals, 83 quadrupole couplings of various elements lay typically 10% from the measured ones, and within 25% four times in five, though small ones can be far off."}, "notes": ["The gradients are for atoms at rest. Vzz is the tensor's principal value of largest size. A coupling is the size of eQVzz/h, for the isotope's tabulated quadrupole moment Q (Stone, IAEA, INDC(NDS)-0833, 2021). A site's number counts its element's sites in the structure's order."], "structure": {"cell": {"a": 4.868, "c": 12.195}, "sites": [["Li", "2d", "1/3", "2/3", 0.1714], ["Y", "2c", 0, 0, 0.2599], ["Y", "2d", "1/3", "2/3", 0.4234], ["Y", "2d", "1/3", "2/3", 0.9176], ["Rh", "1a", 0, 0, 0], ["Rh", "1b", 0, 0, 0.5], ["Rh", "2d", "1/3", "2/3", 0.6696]], "relaxed_in": "r²SCAN", "starting_structure": "a calculated one from the Alexandria database"}, "values": {"sites": {"Li": {"Vzz_1e21_V_per_m2": -0.04}, "Y1": {"Vzz_1e21_V_per_m2": -3.25, "asymmetry": 0.0}, "Y2": {"Vzz_1e21_V_per_m2": 3.3, "asymmetry": 0.0}, "Y3": {"Vzz_1e21_V_per_m2": -1.33, "asymmetry": 0.0}, "Rh1": {"Vzz_1e21_V_per_m2": -6.19, "asymmetry": 0.0}, "Rh2": {"Vzz_1e21_V_per_m2": 0.54, "asymmetry": 0.0}, "Rh3": {"Vzz_1e21_V_per_m2": -1.8, "asymmetry": 0.0}}}, "ground_state": {"method": "r²SCAN", "program": "dft", "energy_above_hull_meV_per_atom": 18, "magnetic_order": "none"}, "notes_on_the_results": {"notes": ["At Y1, Y2, Y3, Rh1, Rh2 and Rh3, a coarser mesh of k-points may change the gradient by up to a quarter, or by 0.04 × 10²¹ V/m² where it is small.", "At Li the asymmetry comes out as 0.00, with Vzz along c (towards a neighbouring Y), and 7Li's coupling and highest NQR line as 0.035 and 0.018 MHz. Only Vzz is given as a value, and it shows only that the gradient is near zero, since in a metal so small a one may be mostly the k-mesh's noise."]}, "run_times": {"this_property": ["r²SCAN single point with electric field gradients (12 atoms, 882 k-points): 8 s on 16 vCPUs (AMD EPYC).", "r²SCAN single point with electric field gradients (12 atoms, 400 k-points): 11 s on 4 vCPUs (AMD EPYC).", "Together these used 2.9 vCPU-minutes."]}}